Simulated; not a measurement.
{"formula": "Rb3NpGe2O8", "space_group": "C2/m", "property": "refractive index and optical absorption", "method": {"name": "r²SCAN by independent particles, moved to HSE06's gap, without excitons, local fields, phonons or spin–orbit coupling", "program": "dft", "known_error": "We have no test on magnets, and in our tests on 54 other crystals with direct gaps over 1.2 eV, it missed the refractive index measured below the gap by 3% on average."}, "notes": ["Spin–orbit coupling, which is left out, splits a partly filled f shell, and may change the gap and this spectrum markedly.", "The onsets share the error of HSE06's gap. We have no test on such magnets, and in our tests on four magnetic dioxides of actinides HSE06 missed the measured gap by 0.3 eV on average.", "Coordinates of k are in the reciprocal axes of the conventional cell.", "The remaining notes are on the crystal's structure and ground state.", "A partly filled 5f shell has several states in r²SCAN, and a calculation can end in one that is up to 0.1 eV per atom above the lowest, with another gap and another ranking of the magnetic orders. An order of the 5f electrons can distort a crystal far more here than it really does: in our tests it strained a cubic one by 3.5%.", "The ground state's moments on neptunium are the spins alone, without the orbital moments that spin–orbit coupling brings. The real moments on neptunium, and their order, may be quite different, or they may vanish.", "r²SCAN puts the filled 5f levels of neptunium too high and the empty ones too low, so the real gap may be much wider than r²SCAN's, as it was by 1.5 to 2 eV in our tests of three dioxides.", "With spin–orbit coupling a gap in r²SCAN is usually too narrow, so it needn't be nearer the real one than the gap without.", "r²SCAN can choose the wrong magnetic order, or give one to a crystal that really has none."], "caution": "Some of these results are doubtful; see the notes after them.", "structure": {"cell": {"a": 9.752, "b": 5.864, "c": 8.493, "beta": 90.55}, "sites": [["Rb", "2a", 0, 0, 0], ["Rb", "4i", 0.3092, 0, 0.213], ["Np", "2c", 0, 0, 0.5], ["Ge", "4i", 0.344, 0, 0.7076], ["O", "4i", 0.2064, 0, 0.5662], ["O", "4i", 0.2793, 0, 0.8928], ["O", "8j", 0.0511, 0.2572, 0.325]], "relaxed_in": "r²SCAN", "starting_structure": "a calculated one from the Alexandria database"}, "values": {"refractive_index_at_long_wavelengths": 1.76, "electronic_permittivity": 3.11, "refractive_index_at_589_nm": 1.8, "refractive_index_at_589_nm_by_polarisation": {"along c": 1.77, "along b": 1.78, "perpendicular to the bc plane": 1.84}, "birefringence_at_long_wavelengths": 0.053, "birefringence_at_589_nm": 0.063, "abbe_number": 28, "onset_of_direct_absorption_at_1_per_μm_eV": 3.29, "onset_above_band_gap_eV": 0.06, "onset_of_direct_absorption_at_10_per_μm_eV": 5.23, "direct_absorption_at_589_nm_per_μm": 0, "efficiency_of_an_ideal_solar_cell_0.5_μm_thick_by_direct_absorption_percent": 2.1}, "ground_state": {"method": "r²SCAN", "program": "dft", "energy_above_hull_meV_per_atom": 39, "magnetic_order": "ferromagnetic", "kind_of_order_is_decided_in_this_method": false}, "notes_on_the_results": {"notes": ["Every transition is moved up by 2.07 eV, which makes the least direct gap 3.24 eV, as in HSE06. That is also its band gap, to within 0.02 eV.", "The transition across r²SCAN's least direct gap, at the zone-boundary point k = (1, 0, 0), is forbidden or nearly so: its Kane energy 2|p|²/m is under 0.01 eV. No transition at that point up to 3.0 eV higher has a mean Kane energy of 1 eV.", "Some polarisation reaches 1 per μm at 3.26 eV, and each has done so by 4.24 eV. But they don't all reach it at once until 4.42 eV.", "Up to 10 eV, the mean ε₂, smoothed by 0.1 eV, has 5 peaks, of which the lowest in energy and the most prominent are 0.34 at 3.8 eV, 1.9 at 5.9 eV, 1.9 at 7.0 eV and 2.5 at 9.5 eV.", "The shift exceeds the gap that it corrects, so the strength of the absorption near the edge is uncertain. Where that absorption is strong, the index is uncertain too, even at long wavelengths. In a magnet one shift for all transitions is crude, and those within an ion's own shell, which colour many such crystals, are missing. With Np, spin–orbit coupling could lower the edge by anything from almost nothing to about 1.2 eV, and no value from this spectrum is corrected for that. If p, d or f levels of Np form a band edge, spin–orbit coupling mixes them, which can brighten a weak or forbidden transition, though not one that parity forbids, and can shrink the spread between polarisations. r²SCAN misplaces the f levels of Np, so the transitions from or to them are unreliable.", "The remaining notes are on the crystal's structure and ground state.", "The crystal's relaxation began in space group P-3m1 with 14 atoms in the primitive cell, and didn't keep that symmetry.", "The magnetic order is undecided, since an order that lay near or below parallel spins in rougher runs has no final run on this structure."]}, "run_times": {"this_property": ["HSE06 single point with band energies, 2 runs (14 atoms, 36 k-points, bands at 3 k-points, spin-polarised): 3.4 to 3.8 min each on 16 vCPUs (Intel Xeon).", "PBEsol+U single point, 2 runs (14 atoms, 16 k-points, spin-polarised): 7 to 11 s each on 4 vCPUs (Intel Xeon).", "PBEsol+U search for the lowest filling of the orbitals (14 atoms, 16 k-points, spin-polarised, light settings): 30 s on 4 vCPUs (Intel Xeon).", "r²SCAN single point with independent-particle optics, 2 runs (14 atoms, 180 k-points, spin-polarised): 45 s (1 k-point for the optics, 32 empty bands) and 8.2 min (61 empty bands, k·p interpolation between the k-points) on 16 vCPUs (Intel Xeon).", "Together these used 4.4 vCPU-hours."]}}